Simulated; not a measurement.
{"formula": "FePt6Au", "space_group": "P4/mmm", "property": "optical response and colour of a metal", "method": {"name": "r²SCAN", "program": "dft", "known_error": "In our tests on 21 metals, its reflectance near 633 nm missed the measured one by 4 percentage points in the median, but by 19 to 28 in copper, TiN and AuAl₂, and in an earlier test by 38 in VN."}, "notes": ["The spectrum is that of independent particles, without local fields or spin–orbit coupling. The free electrons' damping isn't calculated, but taken as 0.1 eV. The transitions between bands are smeared by 0.1 eV, and their lifetimes, which would smooth peaks and dips, are left out.", "A reflectance is a flat surface's at normal incidence, and the colour is that of its mirror reflection in daylight. They and ε are means over polarisations. The film is free-standing and has that mean ε, and the sunlight is AM1.5G. The sphere is far smaller than the wavelength, and a value for a range is a mean over photon energy.", "These are the figures of the magnetic order that is given, and can change much with that order. The plasma energy and colour can be far off if the moments are false.", "The lowest plasmon is taken as the first energy at which ε₁ rises through zero with an ε₂ under 2, or under 5 if that zero is sharp.", "The remaining notes are on the crystal's structure and ground state.", "r²SCAN puts the magnetic metals Cr, Fe and Co too low in energy beside many of their compounds, so one that has been made can seem unstable, most of all where that element is among its competing phases.", "r²SCAN can give a metal moments that are too large, or that the real one lacks, and can choose the wrong order."], "structure": {"cell": {"a": 3.932, "c": 7.881}, "sites": [["Fe", "1a", 0, 0, 0], ["Pt", "1c", 0.5, 0.5, 0], ["Pt", "1d", 0.5, 0.5, 0.5], ["Pt", "4i", 0, 0.5, 0.2375], ["Au", "1b", 0, 0, 0.5]], "relaxed_in": "r²SCAN", "starting_structure": "a calculated one from the Alexandria database"}, "values": {"unscreened_plasma_energy_of_free_electrons_eV": 5.88, "least_unscreened_plasma_energy_over_polarisations_eV": 5.48, "polarisation_of_plasmon_and_onset": "none, as they are those of the mean ε", "lowest_plasmon_eV": null, "interband_onset_eV": null, "reflectance_percent": {"450 nm": 68, "550 nm": 71, "633 nm": 73, "650 nm": 73}, "permittivity_at_633_nm": {"ε1": -18, "ε2": 28}, "interband_ε2": {"0.5 eV": 88, "0.75 eV": 72, "1 eV": 65, "1.25 eV": 53, "1.5 eV": 41, "2 eV": 26, "3 eV": 12, "5 eV": 5.0}, "plasmonic_quality_−ε1/ε2_at_633_nm": 0.66, "colour_CIELAB": {"L*": 88, "a*": 0, "b*": 3, "C*": 3}, "sunlight_absorbed_by_an_opaque_piece_percent": 26, "daylight_through_a_10_nm_film_percent": 16, "width_of_hyperbolic_range_eV": 0.0, "absorption_of_a_small_sphere_in_water_um2_per_um3": {"400 to 700 nm": 12, "700 to 1350 nm": 2.6}, "mean_interband_ε2_from_800_to_2500_nm": 62}, "ground_state": {"method": "r²SCAN", "program": "dft", "energy_above_hull_meV_per_atom": 32, "magnetic_order": "ferromagnetic"}, "notes_on_the_results": {"notes": ["The free electrons' plasma energy is 5.88 eV (6.1 across c and 5.5 along c). The mean ε₁ first rises through zero at 6.14 eV, but with an ε₂ of 4.1 that is too damped to count as a plasmon. With such a loss a zero counts only if its width is under a fifth of its energy, and this one's width is 3.48 eV. The mean ε has no plasmon up to 24 eV.", "The mean ε₂ of the transitions between bands is already over 1 at 0.3 eV, the lowest energy that is looked at, so no onset is given.", "The absorption of a small sphere of it in water has no strong, clear peak between 0.5 and 5 eV, but rises to 103 μm² per μm³ by 5 eV. The sphere's plasmon needs ε₁ near −3.5 and a small ε₂.", "From 6.09 eV to 6.23 eV, ε₁ is negative for one polarisation and positive for another. But to count as hyperbolic it has to be larger in size than ε₂ in both, and no such range is 0.05 eV wide. Within that stretch it comes nearest at 6.16 eV, where ε is 0.18 + 4.1i across c and −0.20 + 4.0i along c."]}, "run_times": {"this_property": ["r²SCAN single point with independent-particle optics (8 atoms, 810 k-points, 405-point k-mesh for the optics, 149 bands, k·p interpolation between the k-points, spin-polarised): 3.3 min on 4 vCPUs (AMD EPYC)."]}}